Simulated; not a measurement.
{"formula": "Cu7Zn4Ga", "space_group": "P-1", "property": "electric field gradients and quadrupole couplings", "method": {"name": "r²SCAN", "program": "dft", "known_error": "In our tests on 74 crystals, 83 quadrupole couplings of various elements lay typically 10% from the measured ones, and within 25% four times in five, though small ones can be far off."}, "notes": ["The gradients are for atoms at rest. Vzz is the tensor's principal value of largest size. A coupling is the size of eQVzz/h, for the isotope's tabulated quadrupole moment Q (Stone, IAEA, INDC(NDS)-0833, 2021). A site's number counts its element's sites in the structure's order."], "caution": "Some of these results are doubtful; see the notes after them.", "structure": {"cell": {"a": 4.525, "b": 5.154, "c": 6.526, "alpha": 91.04, "beta": 102.89, "gamma": 90.05}, "sites": [["Cu", "1a", 0, 0, 0], ["Cu", "2i", 0.2153, 0.5005, 0.6651], ["Cu", "2i", 0.2779, 0.7535, 0.3303], ["Cu", "2i", 0.5006, 0.7484, 0.0007], ["Zn", "2i", 0.2222, 1.0027, 0.674], ["Zn", "2i", 0.2912, 0.2562, 0.3382], ["Ga", "1c", 0, 0.5, 0]], "relaxed_in": "r²SCAN", "starting_structure": "a calculated one from the Alexandria database"}, "values": {"sites": {"Cu1": {"Vzz_1e21_V_per_m2": -2.33, "asymmetry": 0.84, "Vzz_axis": "at 72° to its shortest bond (to Zn)", "isotope": "63Cu", "quadrupole_coupling_size_MHz": 12.4, "highest_NQR_line_MHz": 6.9}, "Cu2": {"Vzz_1e21_V_per_m2": -1.73, "asymmetry": 0.66, "Vzz_axis": "towards a neighbouring Cu", "isotope": "63Cu", "quadrupole_coupling_size_MHz": 9.22, "highest_NQR_line_MHz": 4.93}, "Cu3": {"Vzz_1e21_V_per_m2": 1.83, "asymmetry": 0.71, "Vzz_axis": "at 43° to its shortest bond (to Zn)", "isotope": "63Cu", "quadrupole_coupling_size_MHz": 9.73, "highest_NQR_line_MHz": 5.26}, "Cu4": {"Vzz_1e21_V_per_m2": -0.86, "asymmetry": 0.73, "Vzz_axis": "towards a neighbouring Cu", "isotope": "63Cu", "quadrupole_coupling_size_MHz": 4.56, "highest_NQR_line_MHz": 2.48}, "Zn1": {"Vzz_1e21_V_per_m2": -0.89, "asymmetry": 0.56, "isotope": "67Zn", "quadrupole_coupling_size_MHz": 2.63, "highest_NQR_line_MHz": 0.748}, "Zn2": {"Vzz_1e21_V_per_m2": -1.09, "asymmetry": 0.78, "isotope": "67Zn", "quadrupole_coupling_size_MHz": 3.23, "highest_NQR_line_MHz": 0.886}, "Ga": {"Vzz_1e21_V_per_m2": 1.91, "asymmetry": 0.05, "isotope": "69Ga", "quadrupole_coupling_size_MHz": 7.91, "highest_NQR_line_MHz": 3.96}}}, "ground_state": {"method": "r²SCAN", "program": "dft", "energy_above_hull_meV_per_atom": 18, "magnetic_order": "none"}, "notes_on_the_results": {"notes": ["At Cu2, a coarser mesh of k-points changes the gradient by 9%.", "At Cu3, a coarser mesh of k-points changes the gradient by 5%.", "At Cu4, a coarser mesh of k-points changes the gradient by 9%.", "By Löwdin's projections, Cu1's d orbitals hold 9.78 electrons, and dxy + dx²−y² − (dxz + dyz)/2 − dz² is −0.02, with z along the axis of Vzz; Cu2's d orbitals hold 9.80 electrons, and dxy + dx²−y² − (dxz + dyz)/2 − dz² is −0.01, with z along the axis of Vzz; Cu3's d orbitals hold 9.80 electrons, and dxy + dx²−y² − (dxz + dyz)/2 − dz² is +0.02, with z along the axis of Vzz. These counts move charge from anions to cations, so they compare only between sites with like neighbours, and to about 0.03 electron. A positive imbalance makes Vzz more positive, but uneven p orbitals, which aren't counted, often outweigh it.", "At Zn1, Zn2 and Ga, a coarser mesh of k-points may change the gradient by up to a quarter, or by 0.04 × 10²¹ V/m² where it is small.", "Where the asymmetry is near 1, Vzz's sign and axis say little."]}, "run_times": {"this_property": ["r²SCAN single point with electric field gradients, 2 runs (12 atoms): 34 s (616 k-points) and 59 s (1,260 k-points) on 16 vCPUs (AMD EPYC).", "r²SCAN single point (12 atoms, 616 k-points): 41 s on 16 vCPUs (AMD EPYC).", "Together these used 36 vCPU-minutes."]}}